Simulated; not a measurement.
{"formula": "La3Co4Zn2", "space_group": "C2/m", "property": "electric field gradients and quadrupole couplings", "method": {"name": "r²SCAN", "program": "dft", "known_error": "In our tests on 74 crystals, none a known magnet or with a U, 83 quadrupole couplings lay typically 10% from the measured ones, but small ones can be far off, and in four salts with nearly degenerate d orbitals Fe's Mössbauer splittings were mostly 1.6 to 3 times too large."}, "notes": ["The gradients are for atoms at rest. Vzz is the tensor's principal value of largest size. A coupling is the size of eQVzz/h, for the isotope's tabulated quadrupole moment Q (Stone, IAEA, INDC(NDS)-0833, 2021). A site's number counts its element's sites in the structure's order.", "The gradients are those of the magnetic state, whose order, uneven filling of the orbitals or slight distortion can give a site a gradient or an asymmetry that the structure's symmetry forbids. Where it makes a site's atoms differ, the largest is given. An NQR line leaves out the hyperfine field of that order, which would split it.", "The remaining notes are on the crystal's structure and ground state.", "r²SCAN puts the magnetic metals Cr, Fe and Co too low in energy beside many of their compounds, so one that has been made can seem unstable, most of all where that element is among its competing phases.", "r²SCAN can give a metal moments that are too large, or that the real one lacks, and can choose the wrong order."], "caution": "Some of these results are doubtful; see the notes after them.", "structure": {"cell": {"a": 10.511, "b": 4.326, "c": 8.066, "beta": 102.53}, "sites": [["La", "2a", 0, 0, 0], ["La", "4i", 0.372, 0, 0.6185], ["Co", "4i", 0.0751, 0, 0.6335], ["Co", "4i", 0.234, 0, 0.9135], ["Zn", "4i", 0.3299, 0, 0.2193]], "relaxed_in": "r²SCAN", "starting_structure": "a calculated one from the Alexandria database"}, "values": {"sites": {"La1": {"Vzz_1e21_V_per_m2": -8.9, "asymmetry": 0.74, "isotope": "139La", "quadrupole_coupling_size_MHz": 44.3, "highest_NQR_line_MHz": 8.94}, "La2": {"Vzz_1e21_V_per_m2": 13.9, "asymmetry": 0.54, "isotope": "139La", "quadrupole_coupling_size_MHz": 69.4, "highest_NQR_line_MHz": 14.4}, "Co1": {"Vzz_1e21_V_per_m2": -1.95, "asymmetry": 0.43, "Vzz_axis": "along b", "isotope": "59Co", "quadrupole_coupling_size_MHz": 19.8, "highest_NQR_line_MHz": 4.16}, "Co2": {"Vzz_1e21_V_per_m2": 6.11, "asymmetry": 0.03, "Vzz_axis": "towards a neighbouring La", "isotope": "59Co", "quadrupole_coupling_size_MHz": 62.1, "highest_NQR_line_MHz": 13.3}, "Zn": {"Vzz_1e21_V_per_m2": 7.34, "asymmetry": 0.52, "isotope": "67Zn", "quadrupole_coupling_size_MHz": 21.7, "highest_NQR_line_MHz": 6.2}}}, "ground_state": {"method": "r²SCAN", "program": "dft", "energy_above_hull_meV_per_atom": 98, "magnetic_order": "antiferromagnetic"}, "notes_on_the_results": {"notes": ["By Löwdin's projections, Co1's d orbitals hold 7.83 electrons, and dxy + dx²−y² − (dxz + dyz)/2 − dz² is −0.11, with z along the axis of Vzz; Co2's d orbitals hold 7.88 electrons, and dxy + dx²−y² − (dxz + dyz)/2 − dz² is −0.09, with z along the axis of Vzz. These counts move charge from anions to cations, so they compare only between sites with like neighbours, and to about 0.03 electron. A positive imbalance makes Vzz more positive, but uneven p orbitals, which aren't counted, often outweigh it.", "At La1, La2 and Zn, a coarser mesh of k-points may change the gradient by up to a quarter, or by 0.04 × 10²¹ V/m² where it is small."]}, "run_times": {"this_property": ["r²SCAN single point with electric field gradients, 2 runs (18 atoms, spin-polarised): 66 s (288 k-points) and 2.0 min (540 k-points) on 16 vCPUs (AMD EPYC).", "r²SCAN single point (18 atoms, 288 k-points, spin-polarised): 94 s on 16 vCPUs (AMD EPYC).", "Together these used 75 vCPU-minutes."]}}